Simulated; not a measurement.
{"formula": "Cr3BO6", "space_group": "Pnma", "property": "effective masses", "method": {"name": "r²SCAN+U without spin–orbit coupling or phonons, as the bare bands' conductivity masses, averaged over each edge's carriers at 300 K", "program": "The DFT code and BoltzTraP2 26.3.1"}, "notes": ["A carrier's mass is the harmonic mean over directions.", "The distance to the next band is the least at one k-point, among the states within 0.1 eV of the edge.", "The masses are averaged over magnetic domains.", "The moments are held in their order, which a real crystal may have lost at 300 K. Another order, even of nearly the same energy, can halve or double a heavy mass.", "Values are capped at 50 mₑ. A heavier mass is only rough, and the interpolation's noise can make it far too light.", "These masses can depend strongly on the U, and with the same U two codes differed by a quarter in one of our tests. Real carriers in such a crystal may hop as small polarons, which are left out.", "Coordinates of k are in the reciprocal axes of the conventional cell.", "The remaining notes are on the crystal's structure and ground state.", "In our tests on oxides, the gap in r²SCAN with a U missed measured ones by 0.5 eV on average, and was about as often too wide as too narrow.", "r²SCAN+U can choose the wrong magnetic order, or give one to a crystal that really has none."], "caution": "Some of these results are doubtful; see the notes after them.", "structure": {"cell": {"a": 9.891, "b": 8.406, "c": 4.426}, "sites": [["Cr", "4c", 0.0954, 0.25, 0.0228], ["Cr", "8d", 0.1282, 0.5695, 0.5016], ["B", "4c", 0.2787, 0.25, 0.5793], ["O", "4c", 0.2769, 0.25, 0.2535], ["O", "4c", 0.4186, 0.25, 0.7162], ["O", "8d", 0.0326, 0.0815, 0.2664], ["O", "8d", 0.2112, 0.1098, 0.7278]], "relaxed_in": "r²SCAN+U (U = 1 eV on Cr)", "starting_structure": "a measured one from the Crystallography Open Database"}, "values": {"electron_mass_mₑ": 23, "electron_masses_by_direction_mₑ": {"along a": 12, "along c": 37, "along b": "over 50"}, "electron_density_of_states_mass_mₑ": 17, "effective_density_of_conduction_states_at_300_K_per_cm3": 1.8e+21, "conduction_bottom_at": "near k = (0.04, 0.13, 0.1)", "distance_to_the_next_conduction_band_of_its_spin_eV": 0.0, "hole_mass_mₑ": 24, "hole_masses_by_direction_mₑ": {"along a": 13, "along c": 38, "along b": 42}, "hole_density_of_states_mass_mₑ": 19, "effective_density_of_valence_states_at_300_K_per_cm3": 2e+21, "valence_top_at": "zone-boundary point k = (0, 0.5, 0)", "distance_to_the_next_valence_band_of_its_spin_eV": 0.0}, "ground_state": {"method": "r²SCAN+U", "program": "dft", "energy_above_hull_meV_per_atom": 21, "magnetic_order": "antiferromagnetic", "kind_of_order_is_decided_in_this_method": false}, "notes_on_the_results": {"notes": ["Electrons, whose edge lies at a point near k = (0.04, 0.13, 0.1): 11.6 mₑ along a, 36.8 along c and 52 along b, with a harmonic mean of 22.6. Their density-of-states mass, with all bands and valleys, is 17.0 mₑ. At the edge's own wavevector, the next band of its spin lies 0.10 eV higher. Among the states within 0.1 eV of the edge, that vertical distance falls to zero.", "HSE06 puts the conduction bottom at Γ, so the electrons' masses may differ from these.", "HSE06 puts the valence top near k = (0, 0.33, 0.2), so the holes' masses may differ from these.", "A check of the slopes at some points suggests that the interpolation makes the electrons about 8% too heavy.", "The remaining notes are on the crystal's structure and ground state.", "The magnetic order is undecided, since the lowest states are too close to rank with confidence.", "The gap depends on the order: in r²SCAN+U and on the same k-points, another state, with a net moment of 3.0 μB per formula unit, has a gap that is 0.14 eV narrower.", "In its magnetic order, a distortion shifts atoms by up to 0.01 Å, which is averaged out in the structure that is given."], "on_the_method": {"known_error": "We have no test on magnets or on bands as narrow as its electrons' and holes', whose masses depend strongly on the functional and the U, and whose real carriers often hop as small polarons."}}, "run_times": {"this_property": ["r²SCAN+U single point with band energies, 6 runs (40 atoms, 108 k-points, spin-polarised): from 57 s (bands at 2 k-points) to 5.7 min (bands at 320 k-points) on 16 vCPUs (AMD EPYC), summing to 19 min.", "BoltzTraP2, band interpolation and Boltzmann transport (40 atoms, 26 bands, 323 irreducible k-points): 9 s on 4 vCPUs (AMD EPYC).", "Together these used 5.1 vCPU-hours."]}}